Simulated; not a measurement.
{"formula": "CdTlSb", "space_group": "Pnma", "property": "surface energy and work function", "of": {"face": "(0 0 1)", "termination": "Tl, with CdSb at 0.67 Å beneath it as cut"}, "method": {"name": "r²SCAN+rVV10 on a slab", "program": "dft", "known_error": "In our r²SCAN tests, work functions were 0.2 eV too low on average and up to 0.7 (37 faces of 16 crystals), and five elements' mean surface energies within 21% of measurement; compounds' are untested."}, "notes": ["The surface stress is rough: in our test on one face of a metal, it went from 0.8 to 1.9 N/m with the mesh and the thickness.", "The cut breaks 14.4 Cd–Tl (3.43 to 3.67 Å), 9.6 Tl–Sb (3.50 Å) and 4.8 Cd–Sb (2.88 Å) bonds per nm², for the two new faces together.", "The slab is bare and stoichiometric. A learned potential (PET-OMat) chose its cut and starting positions, from which r²SCAN+rVV10 relaxed it. A reconstruction may have been missed, and no other thickness was tried.", "The values leave out spin–orbit coupling."], "caution": "Some of these results are doubtful; see the notes after them.", "values": {"surface_energy_J_per_m2": 0.52, "work_function_eV": null, "tensile_surface_stress_averaged_over_directions_N_per_m": 1.0, "outer_atoms_move_out_from_slab_middle_A": {"Tl": 0.28}}, "structure": {"cell": {"a": 8.481, "b": 4.897, "c": 8.288}, "sites": [["Cd", "4c", 0.157, 0.25, 0.0884], ["Tl", "4c", 0.0051, 0.25, 0.6743], ["Sb", "4c", 0.3022, 0.25, 0.4027]], "relaxed_in": "r²SCAN+rVV10", "starting_structure": "a measured one from the Crystallography Open Database", "slab": {"atoms": 24, "thickness_A": 16.6, "surface_cell": {"a": 4.9, "b": 8.48, "gamma": 90.0}}}, "ground_state": {"method": "r²SCAN+rVV10", "program": "dft", "energy_above_hull_meV_per_atom": 0, "magnetic_order": "none"}, "notes_on_the_results": {"notes": ["The crystal has next to no gap, but the slab has one of 0.36 eV, and its Fermi level is taken at the middle of that. So its levels are unreliable, and aren't given as values.", "The remaining notes are on the crystal's structure and ground state.", "The ground state's bands, in r²SCAN+rVV10, touch or overlap only slightly, and that functional can close a real gap."]}, "run_times": {"this_property": ["The learned potential PET-OMat, first guess at the structure, which DFT may not use (12 atoms): 9 s on 4 vCPUs (AMD EPYC).", "The learned potential PET-OMat, screening and relaxations of candidate slabs, 3 runs (at most 128 atoms): from 52 s (1 face) to 4.9 min (15 faces) on 16 vCPUs (Intel Xeon), summing to 6.7 min.", "r²SCAN+rVV10 relaxation in a fixed cell, 4 runs (24 atoms, cell with vacuum): from 26 s (40 k-points, 5 steps) to 2.6 min (40 k-points, 8 steps) on 16 vCPUs, summing to 6.9 min.", "r²SCAN+rVV10 single point, 7 runs: from 25 s (12 atoms, 672 k-points) to 1.9 min (24 atoms, 84 k-points, cell with vacuum) on 16 vCPUs (Intel Xeon), summing to 7.9 min.", "r²SCAN+rVV10 single point with band energies, 3 runs (24 atoms, cell with vacuum): from 88 s (60 k-points, bands at 18 k-points) to 2.0 min (84 k-points, bands at 22 k-points) on 16 vCPUs (Intel Xeon), summing to 5.3 min.", "Together these used 7.1 vCPU-hours.", "These runs were for 4 cuts of its faces together."]}}